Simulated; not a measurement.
{"formula": "CoRhAs2", "space_group": "P2_1/m", "property": "magnetic moments under pressure", "method": {"name": "r²SCAN, from cells of slightly less and more volume with the shape and atoms relaxed, at 0 K", "program": "dft", "known_error": "In our tests of r²SCAN on three strongly magnetic metals, the net moment's fall with pressure was within 12% of the measured one in two of them, but three times too small in YFe₂, and in 29 crystals whose d ln m/d ln V was 1 or more, another meta-GGA found no magnetic order in half, and typically differed by a factor of two in the rest."}, "notes": ["The remaining notes are on the crystal's structure and ground state.", "r²SCAN puts the magnetic metals Cr, Fe and Co too low in energy beside many of their compounds, so one that has been made can seem unstable, most of all where that element is among its competing phases.", "r²SCAN can give a metal moments that are too large, or that the real one lacks, and can choose the wrong order."], "values": {"log_moment_slope_with_log_volume": 2.29, "hydrostatic_bulk_modulus_GPa": 162}, "structure": {"cell": {"a": 5.424, "b": 3.546, "c": 6.025, "beta": 90.1}, "sites": [["Co", "2e", 0.0002, 0.25, 0.2989], ["Rh", "2e", 0.4975, 0.25, 0.2042], ["As", "2e", 0.1828, 0.25, 0.9119], ["As", "2e", 0.718, 0.25, 0.5824]], "relaxed_in": "r²SCAN", "starting_structure": "a calculated one from the Open Quantum Materials Database"}, "ground_state": {"method": "r²SCAN", "program": "dft", "energy_above_hull_meV_per_atom": 69, "magnetic_order": "ferromagnetic"}, "notes_on_the_results": {"notes": ["With 2% less and more volume (steps of 0.02 in ln V), and the shape and atoms relaxed, in the same magnetic order, the pressure changes by +3.41 and −3.06 GPa, which is a bulk modulus of 162 GPa. Each 1% of volume changes a by 0.28%, b by 0.32% and c by 0.40%, and the angles too.", "The integral of the spin density's size, which is 0.24 μB per atom, changes by −4.33% when squeezed and by +4.83% when stretched, so d ln m/d ln V is 2.29. The net moment changes by −0.020 and +0.022 μB per formula unit."]}, "run_times": {"this_property": ["r²SCAN relaxation in a fixed cell, 7 runs (8 atoms, 720 k-points, spin-polarised): from 18 s (1 step) to 70 s (5 steps) on 16 vCPUs (AMD EPYC), summing to 5.1 min."]}}